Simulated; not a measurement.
{"step": "Me-amd* → CH3NC(CH3)NCH2* + H*", "abbreviations": {"Me-amd": "N,N'-dimethylacetamidinate, C4H9N2"}, "face": "RuAl(110)", "about": "Part of a network of reactions for the thermal atomic layer deposition of RuAl on itself. The slab was cut from the crystal at rev-vdW-DF2's lattice (a = 2.993 Å), and is 6.3 Å thick, with its lowest 50% of atoms held and Al and Ru outermost. In rev-vdW-DF2 its surface energy is 42% above that of the lowest face that was tried, (100), at chemical potentials midway between those of the film's equilibria with its two neighbouring solids. In rev-vdW-DF2's tests of this slab with Cl, CO and an adatom, a finer k-mesh than the energies' moved an energy of adsorption by up to 0.007 eV (0.4%), a wider cell (where the site was the same) by 0.01 eV (0.6%), and more held layers by 0.05 eV (2.7%), where the percentages are of those energies' mean size. The clean slab has no moment in rev-vdW-DF2, but r²SCAN+rVV10 has a magnetic state that is 1 meV an atom lower, which isn't used.", "method": "Plane-wave PAW DFT in our DFT code. rev-vdW-DF2 made the structures and vibrations, from starts that learned potentials proposed, and r²SCAN+rVV10, optB88-vdW and RPBE are single points on those structures. optB88-vdW is close kin to rev-vdW-DF2, so their agreement shows little, and RPBE has no dispersion, so it binds large fragments too weakly. A star marks what is adsorbed. Each fragment is alone in its cell on a clean face, where a film that grows is crowded and rough. Energies are electronic, with no zero-point energy unless they say so. The slab is Al32Ru32, with its lowest 32 atoms held, in a cell of 1.01 nm² by 25 Å, with a dipole correction. Its k-mesh is 2×2 shifted for structures and 3×3 for energies, which are extrapolated from a Gaussian smearing of 0.2 eV. Each energy had a search for lower electronic states. rev-vdW-DF2's also tested for a magnet, and the other methods have spin only where it found one. Wavenumbers are with the slab held still, so by the reduced mass the stretch of a bond to one of its atoms is too low, by up to about half where that atom is much the lighter. Reactants and products are each at their lowest found, and apart, from runs that aren't among those timed here. Atoms count as bonded within 1.22 times the sum of their covalent radii plus 0.1 Å, and hollows of different stacking aren't told apart.", "search": "The learned potential PET-MAD began 18 scans and 40 guesses with the bonds half made, and refined the lowest, which it also tried at 24 other places. Another learned potential climbed from 32 copies of the lowest tops. DFT tried 4 of the lowest paths, and a lower one may exist. Moves between sites and conformers are taken to be faster than the step. One calculator jumped between all these structures, which is the likely cause of any warning on its trajectory's energy.", "known_errors": ["Against 15 barriers of small molecules on Ru, Rh, Ir and NiAl, derived from measurements (three are those of functionals that match molecular beams, one of them RPBE), the mean absolute error was 0.41 eV (46% of the mean size) in rev-vdW-DF2, 0.50 (55%) in r²SCAN+rVV10, 0.35 (39%) in optB88-vdW and 0.16 (18%) in RPBE. On average rev-vdW-DF2 put the 7 from the gas 0.56 eV (77%) too low, the 5 splittings on the surface 0.29 eV (31%) too low and the 3 recombinations 0.28 eV (22%) too high. In rev-vdW-DF2, 29 differences between them of over 0.2 eV (0.87 on average) were 58% off, and 86% had the right sign. So rev-vdW-DF2 missed our pass mark (0.2 eV and 25%, with differences under 50% off and 85% right in sign). RPBE met it. Trends between faces are barely tested. No measured case had a halogen, a precursor or a large ligand, or was on Mo or a silicide.", "A random 162 steps were searched again on PET-MAD alone, about three times as hard and from another seed. In rev-vdW-DF2 its top was over 0.1 eV lower (about 14% of a typical barrier) in 24, and that much higher in 11. Only 10 of the lower ones were converged saddles that lead to the products, and those were at most 0.5 eV lower.", "As a test of the program alone, VASP made r²SCAN+rVV10 single points on the same structures for 1099 steps of smaller fragments without spin. Its barriers differed from our DFT code's by a mean 0.004 eV (0.6% of their mean size), and by at most 0.03."], "outcome": "The top is a saddle that was converged on DFT's forces, with a negative curvature along its mode. DFT relaxations from its two sides gave the structures before and after it. Those could stop at 0.05 eV/Å, so either may be a shelf and no true minimum.", "top_above_the_reactants_eV": {"rev-vdW-DF2": 0.5, "r²SCAN+rVV10": 0.38, "optB88-vdW": 0.58, "RPBE": 0.78, "range": "0.40 eV, 71% of their mean size (0.20 eV without RPBE)"}, "reaction_energy_eV": {"rev-vdW-DF2": -0.46, "r²SCAN+rVV10": -0.71, "optB88-vdW": -0.32, "RPBE": -0.13, "range": "0.58 eV, 143% of their mean size (0.39 eV without RPBE)", "signs": "agree"}, "rates": {"about": "By transition-state theory, at kT/h over the highest in free energy of the top and the two sides, with no tunnelling, diffusion or count of equivalent paths. Where two fragments meet, a constant is per site, and is to be multiplied by both coverages. The adsorbate's atoms vibrate harmonically on a rigid slab, with imaginary modes and those under 50 cm⁻¹ raised to that, which understates the entropy of what is loosely bound.", "°C": [200, 300, 400], "forward": {"rev-vdW-DF2_zero_point_change_to_the_top_eV": -0.15, "rev-vdW-DF2_prefactor_over_the_top_at_300_°C_per_s": "1.6e+12", "log10_rate_constant_per_s": {"rev-vdW-DF2": [8.5, 9.2, 9.7], "r²SCAN+rVV10": [9.7, 10.2, 10.5], "optB88-vdW": [7.6, 8.4, 9.0], "RPBE": [5.4, 6.7, 7.5], "range": [4.3, 3.5, 3.0], "range_without_RPBE": [2.1, 1.8, 1.5]}}, "backward": {"rev-vdW-DF2_zero_point_change_to_the_top_eV": 0.04, "rev-vdW-DF2_prefactor_over_the_top_at_300_°C_per_s": "6.3e+12", "log10_rate_constant_per_s": {"rev-vdW-DF2": [2.1, 4.0, 5.3], "r²SCAN+rVV10": [0.7, 2.8, 4.3], "optB88-vdW": [2.7, 4.5, 5.8], "RPBE": [2.6, 4.4, 5.7], "range": [2.0, 1.7, 1.5], "range_without_RPBE": [2.0, 1.7, 1.5]}}}, "in_rev-vdW-DF2": {"apart": {"Me-amd*": "N to 1 Ru (×2)", "CH3NC(CH3)NCH2*": "C to 2 Ru; H to 1 Ru; N to 1 Al and 1 Ru; N to 1 Ru", "H*": "H to 2 Ru"}, "along_the_path": {"before": {"eV_against_the_top_on_the_structures_mesh": -0.37, "parting_C12–H15_Å": 1.12, "bonded": "N to 1 Ru; N to 1 Al and 1 Ru"}, "top": {"eV_against_the_top_on_the_structures_mesh": 0.0, "parting_C12–H15_Å": 1.5, "bonded": "N to 1 Ru; N to 1 Al and 1 Ru; C to 1 Ru; H to 1 Ru"}, "after": {"eV_against_the_top_on_the_structures_mesh": -0.75, "parting_C12–H15_Å": 2.62, "bonded": "N to 1 Ru; N to 1 Al and 1 Ru; C to 1 Ru; H to 2 Ru"}}, "at_the_top": {"bonds_to_the_slab_Å": {"N5–Ru(s)": [2.15], "N11–Al(s)": [1.95], "N11–Ru(s)": [2.24], "C12–Ru(s)": [2.28], "H15–Ru(s)": [1.66]}, "own_bonds_Å": {"C1–N5": 1.47, "N5–C6": 1.32, "C6–C7": 1.5, "C6–N11": 1.39, "N11–C12": 1.47}, "bader_charge_e": -0.88, "bader_charges_e": {"C1": 0.31, "N5": -1.13, "C6": 0.94, "C7": 0.02, "N11": -1.29, "C12": 0.17}, "work_function_eV": {"clean": 4.91, "with_it": 3.72}, "d_band_centre_of_the_bonded_atoms_when_clean_eV": -0.83, "largest_move_of_a_slab_atom_Å": 0.17, "wavenumbers_cm-1": "842i 56 102 113 144 166 196 220 236 300 340 367 388 498 533 548 642 788 833 949 995 1008 1072 1087 1113 1125 1199 1266 1351 1376 1404 1421 1423 1434 1447 1506 1902 2876 2902 2941 2975 2977 3003 3032 3046", "structure_Å": "C1 0.00 0.00 3.00; H2 -0.38 -1.04 2.93; H3 -0.82 0.67 2.73; H4 0.30 0.22 4.03; N5 1.11 0.20 2.05; C6 2.32 -0.11 2.46; C7 2.62 -0.66 3.82; H8 1.91 -1.46 4.09; H9 2.54 0.12 4.60; H10 3.63 -1.07 3.85; N11 3.38 0.07 1.57; C12 4.67 0.52 2.11; H13 5.30 -0.29 2.52; H14 4.51 1.26 2.91; H15 5.36 1.69 1.47; Ru(s) 0.43 0.86 0.12; Al(s) 2.96 1.04 -0.06; Ru(s) 3.88 -1.47 0.03; Ru(s) 5.70 0.83 0.09"}}, "run_times": ["a search for a fragment's poses with the learned potential PET-MAD (79 atoms): 371 s on 16 vCPUs (Intel Xeon).", "a search for a step's saddles with the learned potential PET-MAD (79 atoms): 918 s on 16 vCPUs (AMD EPYC).", "rev-vdW-DF2 search for a saddle and its ends in our DFT code, with the learned potential PET-MAD choosing the steps, 2 runs (79 atoms): 461 to 563 s each on 16 vCPUs (AMD EPYC, Intel Xeon).", "rev-vdW-DF2 relaxation of a slab in our DFT code (64 atoms): 22 s on 16 vCPUs (AMD EPYC).", "rev-vdW-DF2 single point on a slab in our DFT code, with a search for lower electronic states, 3 runs (64 to 79 atoms): 15 to 615 s each on 16 vCPUs (AMD EPYC, Intel Xeon).", "r²SCAN+rVV10 single point on a slab in our DFT code, with a search for lower electronic states, 2 runs (64 to 79 atoms): 131 to 202 s each on 16 vCPUs (AMD EPYC, Intel Xeon).", "optB88-vdW single point on a slab in our DFT code, with a search for lower electronic states, 2 runs (64 to 79 atoms): 29 to 127 s each on 16 vCPUs (AMD EPYC, Intel Xeon).", "RPBE single point on a slab in our DFT code, with a search for lower electronic states, 2 runs (64 to 79 atoms): 24 to 47 s each on 16 vCPUs (AMD EPYC, Intel Xeon).", "searches for saddles and their ends with a learned potential, and not DFT (79 atoms): 10 s on one shared H100.", "rev-vdW-DF2 force constants of an adsorbate by finite differences in our DFT code, 3 runs (79 atoms): 590 to 696 s each on 16 vCPUs (Intel Xeon)."]}